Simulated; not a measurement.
{"formula": "Ho2Re3Si5", "space_group": "P4/mnc", "property": "electric field gradients and quadrupole couplings", "method": {"name": "r²SCAN", "program": "our DFT code", "known_error": "In our tests on 74 crystals, 83 quadrupole couplings of various elements lay typically 10% from the measured ones, and within 25% four times in five, though small ones can be far off."}, "notes": ["The gradients are for atoms at rest. Vzz is the tensor's principal value of largest size. A coupling is the size of eQVzz/h, for the isotope's tabulated quadrupole moment Q (Stone, IAEA, INDC(NDS)-0833, 2021). A site's number counts its element's sites in the structure's order. The gradients are calculated with harder PAW data than usual, which can change the gradients at elements other than Re by about a tenth.", "Spin–orbit coupling is left out, which can move the gradients at and beside Re. In our tests it moved some heavy elements' by next to nothing, and Bi's in Bi₂Se₃ by over half.", "In our tests on five metals of lanthanides with 4f in the core, each relaxed in both codes, our DFT code's and VASP's gradients at atoms other than the lanthanide and Pt differed by up to a quarter, and small ones and their asymmetries by more.", "Any hyperfine field from the 4f moments of Ho is left out.", "The remaining notes are on the crystal's structure and ground state.", "Ho is calculated as trivalent, with its 4f electrons held in the core, so their moment and levels are left out. Its PAW file is pslibrary's, regenerated with an added f projector that was set by agreement with VASP.", "The ground state's values with spin–orbit coupling are our DFT code's without it, plus the changes that VASP finds in r²SCAN, since our DFT code can't add it with our PAW files that hold 4f electrons in the core."], "caution": "Some of these results are doubtful; see the notes after them.", "values": {"sites": {"Ho": {"Vzz_1e21_V_per_m2": null}, "Re1": {"Vzz_1e21_V_per_m2": -7.01, "asymmetry": 0.16, "Vzz_axis": "along c (towards a neighbouring Re)", "isotope": "187Re", "quadrupole_coupling_size_MHz": 329, "highest_NQR_line_MHz": 98.1}, "Re2": {"Vzz_1e21_V_per_m2": -13.9, "asymmetry": 0.71, "Vzz_axis": "at right angles to c (towards a neighbouring Si)", "isotope": "187Re", "quadrupole_coupling_size_MHz": 651, "highest_NQR_line_MHz": 181}, "Si1": {"Vzz_1e21_V_per_m2": 3.6, "asymmetry": 0.0}, "Si2": {"Vzz_1e21_V_per_m2": 5.68, "asymmetry": 0.54}, "Si3": {"Vzz_1e21_V_per_m2": -4.33, "asymmetry": 0.21}}}, "structure": {"cell": {"a": 10.934, "c": 5.48}, "sites": [["Ho", "8h", 0.0782, 0.2376, 0], ["Re", "4d", 0, 0.5, 0.25], ["Re", "8h", 0.3528, 0.6242, 0], ["Si", "4e", 0, 0, 0.2444], ["Si", "8g", 0.1722, 0.6722, 0.25], ["Si", "8h", 0.1861, 0.4732, 0]], "relaxed_in": "r²SCAN", "starting_structure": "a calculated one from the Materials Project"}, "ground_state": {"method": "r²SCAN", "program": "our DFT code", "energy_above_hull_meV_per_atom": 0, "magnetic_order_without_4f_moments": "none"}, "notes_on_the_results": {"notes": ["In 10²¹ V/m², Vzz comes out as +14.7 (asymmetry 0.27) at Ho. That isn't given as a value, since the 4f electrons are frozen as a round shell, which leaves out their own gradient.", "By Löwdin's projections, Re1's d orbitals hold 6.20 electrons, and dxy + dx²−y² − (dxz + dyz)/2 − dz² is +0.23, with z along the axis of Vzz; Re2's d orbitals hold 6.33 electrons, and dxy + dx²−y² − (dxz + dyz)/2 − dz² is −0.08, with z along the axis of Vzz. These counts move charge from anions to cations, so they compare only between sites with like neighbours, and to about 0.03 electron. A positive imbalance makes Vzz more positive, but uneven p orbitals, which aren't counted, often outweigh it.", "At Si1, Si2 and Si3, a coarser mesh of k-points may change the gradient by up to a quarter, or by 0.04 × 10²¹ V/m² where it is small."]}, "run_times": {"this_property": ["Our DFT code, r²SCAN single point with electric field gradients, 2 runs (40 atoms, 800 eV cutoff): 54 s (80 k-points) and 2.3 min (160 k-points) on 16 vCPUs (AMD EPYC).", "Our DFT code, r²SCAN single point (40 atoms, 160 k-points): 48 s on 16 vCPUs (AMD EPYC).", "Together these used 64 vCPU-minutes."]}}